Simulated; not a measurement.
{"material": "amorphous SiO₂/largely crystalline HfO₂ with an oxide layer of 50% Cs and 50% Hg", "family": "dipole layers between amorphous silica and largely crystalline hafnia", "design": {"dopant": "Hg", "codopant": "Cs", "share": 50}, "added_cations_1e14_per_cm2": {"Cs": 3.63, "Hg": 3.63}, "method": "Learned potentials made this structure. NEP89 quenched the two films, and PET-MAD relaxed them, and then, with every mass set to 25 u, melted the middle of the stack at 5000 K, held it at 3200 K for 4.5 ps, cooled it to 1400 K in 9 ps and then to 100 K, and relaxed it. r²SCAN at 500 eV (PAW, Γ point, dipole correction) then relaxed it for up to 12 steps, towards 0.12 eV/Å. Atoms tagged 0 stayed where the potentials put them, and those tagged 2 moved as one body. The undoped stacks' and crystalline oxides' values were calculated beforehand in the DFT code, with the same PAW files. A threshold shift is the vacuum step of a blank, which is the same stack with a layer of HfO₂, less this stack's.", "check_against_measurements": "This method missed its check: for six elements, differences between mean shifts were 0.32 V off, where 0.25 was allowed and predicting no change gives 0.44. That supports a large change's direction, and not its size. The other quantities are unchecked. No measured shift was compared for Cs. No measured shift was compared for Hg.", "limits": "There is no silicon channel, gate metal or fixed charge, and the layer was put at the interface by hand. The potentials have no explicit long-range electrostatics. PET-MAD's energies favour large dipoles more than r²SCAN's do, so it probably exaggerates differences between layers. The slab's free faces can set its gap. The melt's height is fixed by an assumed volume for each oxide, which the added thickness mostly repeats.", "note": "This is one small glass. Its step scatters from glass to glass by 0.6 to 1.2 V, depending on the layer, so only the mean of many is a prediction. A state's shares are as the DFT code divides it among the atoms, and another division would give other shares.", "zero_of_the_shifts": "The blank only adds HfO₂ to HfO₂, which should shift nothing, yet its vacuum step lies 0.26 ± 0.05 V from that of the stack with no layer, for an unknown cause. So the zero of these shifts is unsure by about that much, and those from the blank were mostly more negative than the measured ones.", "threshold_shift_of_all_cells_V": {"mean": -1.656, "standard_error": 0.107, "cells": 99, "mean_from_the_stack_with_no_layer": -1.392}, "r2SCAN": {"vacuum_step_hafnia_less_silica_eV": 0.543, "slab_gap_eV": 2.125, "highest_filled_state_shares": {"O": 0.92, "Si": 0.0, "Hf": 0.04, "Cs": 0.0, "Hg": 0.04}, "lowest_empty_state_shares": {"O": 0.52, "Si": 0.03, "Hf": 0.02, "Cs": 0.03, "Hg": 0.39}, "threshold_shift_V": -2.161, "largest_force_left_eV_per_angstrom": 0.097, "dopants": {"Cs": {"effective_coordination_number": 5.02, "oxygen_bond_angstrom": 3.108, "share_of_its_oxygens_on_Si": 0.44, "share_of_its_oxygens_on_Hf": 0.56}, "Hg": {"effective_coordination_number": 3.0, "oxygen_bond_angstrom": 2.133, "share_of_its_oxygens_on_Si": 0.27, "share_of_its_oxygens_on_Hf": 0.73}}, "Si_O_Si_bridges": 46, "oxygens_on_one_Si": 4, "O_O_bonds": 0}, "structure_from_the_learned_potentials": {"cell_angstrom": [10.5, 10.5, 30.0], "elements": "O O O O O O Si Si O Si Si O Si Si O O O Si O O O O O Si O Si O O O O O O Si O O Si Si Si O Si O O O O Si O O O Si O O Si Si Si O Si O O O Si O Si O O O Si O O O Si O O O Hf O Hf O O Hf O O O O O Hf Hf O O O O O O Hf O Hf O O O O Hf O O O O O O Hf Hf Hf Hf O O Hf O O O Hf Hf O O O Hf O O O Hf Hf Hf O Hf O O O Hf Hf O O Hf O O O O O Hf O O Cs Hg Cs Hg O Hg Cs O O Hg O Cs", "tags": "01001011010111000000111110000110010111011001010100001110001000111111111121122112221212221211211211112221111212112222212221212222212112111211211111111111111111", "positions_angstrom": [[6.141, 8.973, 7.504], [0.084, 2.613, 12.091], [9.391, 1.949, 9.264], [10.166, 5.298, 6.458], [0.944, 7.625, 9.986], [6.963, 2.756, 8.617], [8.338, 3.191, 9.402], [8.698, 8.184, 12.665], [1.742, 6.793, 5.686], [4.496, 8.831, 10.693], [8.683, 5.002, 7.064], [8.046, 9.422, 13.4], [9.078, 2.05, 11.938], [2.61, 9.801, 12.771], [5.403, 3.307, 6.659], [3.148, 7.397, 7.863], [1.824, 9.548, 8.187], [3.17, 6.574, 6.458], [3.683, 3.306, 8.637], [4.172, 9.455, 9.253], [5.553, 9.734, 11.556], [8.486, 1.754, 13.425], [9.805, 5.732, 10.904], [3.076, 3.924, 10.093], [4.993, 7.296, 10.502], [0.199, 6.823, 6.208], [8.494, 9.266, 6.78], [4.538, 7.1, 5.73], [6.724, 8.22, 5.209], [2.522, 2.734, 11.036], [2.208, 2.786, 13.715], [7.877, 6.436, 6.843], [0.592, 8.653, 8.774], [1.843, 5.045, 10.006], [10.077, 9.801, 9.258], [9.042, 0.409, 9.683], [0.9, 6.186, 10.73], [5.263, 0.41, 12.666], [7.638, 0.006, 9.018], [8.327, 6.363, 11.227], [3.895, 10.494, 13.461], [3.407, 5.007, 6.71], [8.854, 4.558, 8.638], [1.508, 6.444, 12.23], [5.357, 8.448, 6.147], [8.118, 6.605, 12.885], [4.016, 9.436, 6.489], [1.63, 0.536, 12.368], [8.147, 7.855, 5.998], [7.968, 3.675, 6.379], [6.979, 1.038, 6.671], [7.304, 10.127, 7.492], [1.654, 2.196, 12.334], [5.428, 5.786, 10.108], [5.224, 1.855, 11.951], [4.506, 4.257, 7.625], [0.11, 7.644, 7.61], [5.345, 5.358, 8.539], [8.49, 8.012, 11.033], [3.329, 9.028, 7.938], [9.567, 7.525, 5.23], [6.842, 2.643, 7.007], [8.226, 3.176, 11.06], [8.302, 0.346, 15.664], [3.09, 8.922, 11.5], [7.869, 0.382, 14.17], [4.369, 4.724, 10.801], [2.028, 8.689, 13.802], [7.008, 5.669, 10.579], [1.091, 7.368, 13.52], [10.203, 8.121, 13.193], [8.962, 0.556, 11.289], [10.345, 3.605, 24.789], [6.848, 9.343, 19.644], [8.434, 8.116, 19.095], [10.343, 10.295, 23.264], [5.094, 9.177, 22.977], [0.391, 8.505, 17.571], [5.024, 6.763, 20.542], [5.093, 6.455, 22.777], [5.094, 3.925, 22.967], [6.842, 3.606, 24.787], [3.342, 5.252, 21.11], [8.593, 9.18, 22.971], [6.981, 4.045, 19.241], [6.843, 5.044, 23.258], [10.346, 6.411, 24.729], [10.341, 1.162, 24.741], [5.118, 3.047, 19.159], [1.592, 9.175, 22.972], [8.742, 5.364, 19.116], [6.786, 5.331, 20.876], [1.593, 7.703, 24.361], [3.365, 0.15, 21.162], [3.224, 4.005, 19.32], [8.594, 3.93, 22.975], [8.699, 2.872, 19.0], [1.501, 10.469, 19.091], [1.456, 2.794, 19.043], [5.099, 1.55, 20.648], [5.101, 1.204, 22.78], [8.593, 6.458, 22.775], [3.34, 8.851, 24.791], [6.922, 2.583, 20.808], [10.49, 7.779, 20.564], [10.327, 0.024, 21.092], [4.746, 5.25, 16.85], [1.593, 2.456, 24.366], [8.564, 6.702, 20.598], [5.093, 7.704, 24.364], [3.283, 2.576, 20.784], [10.316, 5.292, 21.175], [10.346, 5.042, 23.258], [3.344, 6.408, 24.733], [1.598, 6.452, 22.775], [10.342, 8.852, 24.788], [3.343, 10.289, 23.263], [10.216, 9.318, 19.29], [6.843, 6.412, 24.732], [6.844, 8.853, 24.79], [8.594, 1.21, 22.78], [1.623, 1.344, 20.638], [1.595, 3.923, 22.971], [6.805, 7.831, 21.018], [3.345, 3.603, 24.788], [3.344, 5.041, 23.258], [8.593, 7.708, 24.36], [5.095, 2.458, 24.362], [3.346, 1.161, 24.732], [8.622, 1.467, 20.646], [1.59, 1.203, 22.783], [3.212, 7.751, 20.589], [1.503, 5.367, 19.14], [6.844, 10.295, 23.265], [10.357, 4.015, 19.576], [8.578, 0.098, 19.117], [3.331, 3.982, 17.21], [8.594, 2.457, 24.366], [6.902, 0.088, 21.205], [10.346, 2.572, 20.987], [6.848, 1.163, 24.74], [3.892, 6.97, 16.344], [4.77, 4.644, 14.788], [1.64, 6.582, 20.73], [1.029, 6.392, 14.803], [4.688, 5.579, 18.918], [5.309, 1.534, 16.585], [5.007, 3.319, 13.307], [0.662, 0.99, 16.322], [2.128, 7.701, 16.966], [5.313, 8.177, 18.989], [2.482, 4.814, 14.661], [7.647, 7.963, 16.307], [6.259, 0.516, 13.938], [6.613, 4.576, 17.263], [3.456, 9.461, 19.062], [5.421, 0.301, 19.102], [8.705, 4.33, 15.19]]}, "structure_after_r2SCAN": {"cell_angstrom": [10.5, 10.5, 30.0], "elements": "O O O O O O Si Si O Si Si O Si Si O O O Si O O O O O Si O Si O O O O O O Si O O Si Si Si O Si O O O O Si O O O Si O O Si Si Si O Si O O O Si O Si O O O Si O O O Si O O O Hf O Hf O O Hf O O O O O Hf Hf O O O O O O Hf O Hf O O O O Hf O O O O O O Hf Hf Hf Hf O O Hf O O O Hf Hf O O O Hf O O O Hf Hf Hf O Hf O O O Hf Hf O O Hf O O O O O Hf O O Cs Hg Cs Hg O Hg Cs O O Hg O Cs", "tags": "01001011010111000000111110000110010111011001010100001110001000111111111121122112221212221211211211112221111212112222212221212222212112111211211111111111111111", "positions_angstrom": [[6.141, 8.973, 7.504], [0.06, 2.597, 12.088], [9.391, 1.949, 9.264], [10.166, 5.298, 6.458], [0.955, 7.623, 9.968], [6.963, 2.756, 8.617], [8.338, 3.19, 9.406], [8.677, 8.223, 12.536], [1.742, 6.793, 5.686], [4.486, 8.825, 10.7], [8.683, 5.002, 7.064], [8.037, 9.427, 13.326], [9.049, 2.052, 11.946], [2.588, 9.788, 12.768], [5.403, 3.307, 6.659], [3.148, 7.397, 7.863], [1.824, 9.548, 8.187], [3.17, 6.574, 6.458], [3.683, 3.306, 8.637], [4.172, 9.455, 9.253], [5.541, 9.708, 11.575], [8.41, 1.75, 13.399], [9.794, 5.743, 10.849], [3.054, 3.918, 10.084], [4.977, 7.289, 10.492], [0.199, 6.823, 6.208], [8.494, 9.266, 6.78], [4.538, 7.1, 5.73], [6.724, 8.22, 5.209], [2.489, 2.732, 11.017], [2.187, 2.815, 13.691], [7.877, 6.436, 6.843], [0.592, 8.653, 8.774], [1.825, 5.038, 9.959], [10.077, 9.801, 9.258], [9.044, 0.411, 9.684], [0.893, 6.177, 10.699], [5.255, 0.374, 12.702], [7.638, 0.006, 9.018], [8.31, 6.362, 11.181], [3.875, 10.457, 13.479], [3.407, 5.007, 6.71], [8.854, 4.558, 8.638], [1.516, 6.422, 12.187], [5.357, 8.448, 6.147], [8.143, 6.647, 12.822], [4.016, 9.436, 6.489], [1.628, 0.539, 12.366], [8.147, 7.855, 5.998], [7.968, 3.675, 6.379], [6.979, 1.038, 6.671], [7.304, 10.127, 7.492], [1.633, 2.198, 12.328], [5.409, 5.777, 10.115], [5.206, 1.811, 11.982], [4.506, 4.257, 7.625], [0.11, 7.644, 7.61], [5.345, 5.358, 8.539], [8.41, 8.007, 10.914], [3.329, 9.028, 7.938], [9.567, 7.525, 5.23], [6.842, 2.643, 7.007], [8.212, 3.176, 11.051], [8.419, 0.313, 15.609], [3.071, 8.929, 11.483], [7.868, 0.35, 14.158], [4.34, 4.722, 10.793], [1.988, 8.663, 13.773], [6.987, 5.639, 10.571], [1.016, 7.383, 13.428], [10.228, 8.212, 12.914], [8.96, 0.559, 11.281], [10.142, 3.61, 24.663], [6.638, 9.355, 19.495], [8.238, 8.122, 18.96], [10.141, 10.301, 23.138], [4.891, 9.182, 22.851], [0.204, 8.528, 17.451], [4.799, 6.779, 20.442], [4.89, 6.46, 22.652], [4.892, 3.931, 22.842], [6.639, 3.611, 24.661], [3.142, 5.257, 20.973], [8.391, 9.186, 22.845], [6.778, 4.033, 19.168], [6.641, 5.049, 23.132], [10.143, 6.417, 24.603], [10.139, 1.167, 24.615], [4.911, 3.063, 19.072], [1.39, 9.181, 22.846], [8.548, 5.367, 18.98], [6.59, 5.341, 20.76], [1.39, 7.708, 24.235], [3.174, 0.161, 21.02], [3.019, 4.007, 19.216], [8.392, 3.936, 22.849], [8.508, 2.873, 18.864], [1.327, 10.46, 18.98], [1.26, 2.789, 18.905], [4.894, 1.546, 20.535], [4.899, 1.21, 22.654], [8.391, 6.463, 22.649], [3.138, 8.857, 24.665], [6.735, 2.592, 20.691], [10.288, 7.786, 20.427], [10.131, 0.03, 20.953], [4.58, 5.24, 16.768], [1.391, 2.462, 24.24], [8.361, 6.708, 20.468], [4.89, 7.71, 24.238], [3.07, 2.592, 20.673], [10.11, 5.304, 21.046], [10.143, 5.047, 23.132], [3.142, 6.414, 24.607], [1.395, 6.458, 22.649], [10.139, 8.858, 24.662], [3.141, 10.295, 23.137], [10.008, 9.34, 19.186], [6.64, 6.417, 24.606], [6.641, 8.859, 24.664], [8.392, 1.216, 22.654], [1.436, 1.347, 20.527], [1.393, 3.929, 22.845], [6.59, 7.835, 20.853], [3.142, 3.608, 24.662], [3.142, 5.047, 23.132], [8.39, 7.713, 24.234], [4.892, 2.463, 24.236], [3.144, 1.166, 24.606], [8.423, 1.464, 20.526], [1.387, 1.209, 22.657], [2.993, 7.759, 20.504], [1.302, 5.369, 19.01], [6.641, 10.301, 23.139], [10.162, 4.009, 19.478], [8.382, 0.108, 18.993], [3.18, 3.948, 17.089], [8.391, 2.463, 24.24], [6.704, 0.086, 21.066], [10.149, 2.578, 20.87], [6.645, 1.168, 24.614], [3.586, 6.878, 16.166], [4.593, 4.695, 14.67], [1.433, 6.588, 20.616], [0.777, 6.418, 14.692], [4.49, 5.605, 18.789], [5.026, 1.498, 16.494], [4.916, 3.296, 13.305], [0.84, 0.93, 16.217], [1.915, 7.675, 16.882], [5.038, 8.222, 18.886], [2.335, 4.898, 14.656], [8.298, 7.634, 16.138], [6.248, 0.458, 13.978], [6.42, 4.495, 17.154], [3.236, 9.453, 18.913], [5.248, 0.338, 18.97], [8.721, 3.777, 15.715]]}, "run_times": ["melt and quench of 2 cells with the learned potential PET-MAD, 64 runs (158 atoms): 2,548 to 8,130 s each on 4 vCPUs (AMD EPYC, Intel Xeon).", "r²SCAN relaxation, 119 runs (158 atoms): 164 to 1,508 s each on 16 vCPUs (AMD EPYC, Intel Xeon).", "HSE06 single point, 3 runs (158 atoms): 474 to 675 s each on 16 vCPUs (AMD EPYC)."]}